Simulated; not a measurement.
{"formula": "YZn3N3", "space_group": "P6_3/mmc", "property": "point defect", "of": {"defect": "O on N's site", "site": ["N", "4f", "1/3", "2/3", 0.0802]}, "method": {"name": "HSE06 supercell at one k-point, with the atoms held where r²SCAN left them after a search in PBEsol, and corrected for its size", "program": "VASP 6.6.1, with our DFT code for the band gap and the permittivities, and pydefect 0.10.1 for the correction", "known_error": "Twenty donors' levels were 0.13 eV from measured ones on average, but the eight deeper than 0.1 eV were 0.3 off and the worst 1.2."}, "notes": ["Charges from +1 to −1 were calculated, in a supercell of 126 atoms whose images lie 10.2 Å apart. There, at one mean-value k-point, away from Γ, VASP relaxed twelve defect structures with PBEsol, and then, with r²SCAN, the best at each charge that the defect held. A relaxation stops, often at its first step in the second functional, once it is predicted to gain under 4 meV more in the first or 8 meV in the second, and that gain is counted. One that runs out of steps may have up to 50 meV left. The size correction (after Kumagai and Oba) uses a static permittivity of 21 to 22 by axis. Of two sites it is on the one that is lowest at a charge of +1, by 0.38 eV in PBEsol. Its other charges were started only there, and on another site its levels may differ.", "Only the nearest neighbours are listed, so longer bonds may be left out.", "A shallow level's depth isn't the hybrid's own, since the model takes its mass and permittivity from the study in r²SCAN."], "structure": {"cell": {"a": 3.4, "c": 17.219}, "sites": [["Y", "2a", 0, 0, 0], ["Zn", "2c", "1/3", "2/3", 0.25], ["Zn", "4f", "1/3", "2/3", 0.6329], ["N", "2d", "1/3", "2/3", 0.75], ["N", "4f", "1/3", "2/3", 0.0802]], "relaxed_in": "r²SCAN", "starting_structure": "a guess, made by putting other elements into a structure that a learned potential had relaxed, and scaling its cell"}, "values": {"host_band_gap_eV": 1.84, "stable_charges": [1, 0], "transition_levels": [{"charges": "+1/0", "above_valence_band_eV": 1.84, "below_conduction_band_eV": 0.0, "kind": "shallow donor"}]}, "ground_state": {"method": "r²SCAN", "program": "our DFT code", "energy_above_hull_meV_per_atom": 0, "magnetic_order": "none"}, "notes_on_the_results": {"notes": ["VASP then ran HSE06 on two of the defect's structures and on the perfect cell, with the atoms held. Those are the states that were stable in r²SCAN or might become so, and the hybrid hasn't tested any other charge. The valence-band top is the perfect cell's highest level, moved by r²SCAN's step from its k-point to the true top, and the gap of 1.8 eV is HSE06's by our DFT code.", "As the Fermi level rises through the gap, the defect's charge goes from +1 to 0. (+1/0) is shallow: no deeper state of its electron was found, and a hydrogen-like model with a calculated band mass of 0.18 free-electron masses binds it by under 0.01 eV. No negative state was found to be stable in the gap.", "Counting from the valence-band top, the study from r²SCAN's energies, in the same gap, has (+1/0) shallow, under 0.01 eV from the conduction-band bottom by a hydrogen-like model.", "At a charge of +1, it has 3 Y at 2.31 Å and 3 Zn at 2.50 Å, where N had 3 Zn at 2.16 Å and 3 Y at 2.40 Å.", "At a charge of −1 the extra electrons spread widely from each of the search's usual starting structures that settled in PBEsol, whose conduction band lies too low. So four distorted starting structures were relaxed again at a k-point where that band lies 0.38 eV higher. The lowest structure that kept those electrons localised was relaxed in r²SCAN at the usual k-point, and kept them there too.", "The remaining notes are on the crystal's structure and ground state.", "At its size, the gap in r²SCAN is typically 20 to 40% too narrow, by our tests, and can be under half the real one."]}, "run_times": {"this_property": ["Our DFT code, r²SCAN single point (14 atoms, 98 k-points): 8 s on 4 vCPUs (AMD EPYC).", "Our DFT code, HSE06 single point (14 atoms, 128 k-points): 29 s on 16 vCPUs (AMD EPYC).", "Our DFT code, r²SCAN single point with band energies (14 atoms, 162 k-points, bands at 4 k-points): 10 s on 4 vCPUs (AMD EPYC).", "Our DFT code, r²SCAN DFPT Γ-point phonons, permittivity and Born charges with their ground state (14 atoms, 162 k-points, 507-point k-mesh for the density and further k-points of its own for the field's response): 88 s on 16 vCPUs (AMD EPYC).", "pydefect, finite-size charge corrections, 14 runs: 2 to 5 s each on 4 vCPUs, summing to 37 s.", "Its runs, timed or not, include those on the perfect crystal, and the semilocal search for the defect's structures."]}}